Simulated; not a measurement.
{"material": "amorphous Sb₂₉Te₇₁", "family": "selector and phase-change alloys", "design": {"base": "Te", "second": "Sb", "second_percent": 29, "third": null, "third_percent": 0, "fourth": null, "fourth_percent": 0}, "nominal_atomic_percent": {"Sb": 29.0, "Te": 71.0}, "method": "A learned potential (a NEP) cooled 6 melts of about 100 atoms (starting temperature 1200 K) at 0.7 to 2.1 K/ps, under 0.3 GPa, and another, PET-MAD, annealed them. r²SCAN+rVV10 then relaxed each glass's atoms and volume at 0 K. The melts were cooled under a load, which was chosen to bring six trial glasses near their measured densities. So fast a quench leaves more disorder than a real glass has, and the composition may really crystallise or unmix. VASP then calculated the cells in r²SCAN+rVV10 at one k-point, without spin. A cell counts as relaxed if no force is over 0.15 eV/Å. A learned potential proposes how the ions follow a strain or a field, and directions in which it slides are pinned. That can leave one cell's modulus a fifth too high. The moduli are Voigt's averages, an upper bound. Neighbours are counted within 0.4 Å of the sum of their covalent radii but not across four-membered rings, and their means are over the atoms. The mean bond length averages each kind of bond's median. The formation energy is from the elements' crystals and molecules, whose runs had their own cutoff and k-meshes, with no correction. The electrons' responses are plain r²SCAN's. The spectrum is of independent electrons on a finer mesh, with the empty bands raised by HSE06's shift. Tauc's line is fitted where α is 100,000 to 400,000 per cm. The index is at 1550 nm, from that spectrum alone. The index leaves out the defects' absorption, below the Tauc gap or under 0.25 eV in r²SCAN. A nearly gapless cell's index can be a fifth from the others'.", "check_against_measurements": {"summary": "Against measurements on chalcogenide films and glasses, this method's mean error, and its root-mean-square error in a change, were: density 3% low and 4% (32 cases, and 1 with no value); Young's modulus 14% low and 20% (32 cases); index 7% high and 11% (18 cases); dielectric constant κ 4% high and 24% (8 cases, and 2 with no value); Tauc gap 22% low and 29% (27 cases). Over amorphous materials of all sorts, they were 1% high and 2% for 50 bond lengths, and 1% high and 13% for 53 coordination numbers. Between like materials the Tauc gap did no better than predicting no change. There were too few cases to judge dielectric constant κ. No formation energy or thermal conductivity was compared.", "properties": {"density": {"bar": "met", "least_change_taken_as_resolved": "10%"}, "Young's modulus": {"bar": "missed, with an error in a change of 20%, against a bar of 13% and 44% for predicting no change", "least_change_taken_as_resolved": "22%"}, "refractive index": {"bar": "missed, with an error in a change of 11%, against a bar of 3.5% and 22% for predicting no change", "least_change_taken_as_resolved": "13%"}, "mean bond length": {"bar": "missed, with an error in a change of 2.7% among films, against a bar of 2% and 22% for predicting no change", "least_change_taken_as_resolved": "4%"}, "mean coordination number": {"bar": "missed, with an error in a change of 13% (15% among films), against a bar of 10% and 69% for predicting no change", "least_change_taken_as_resolved": "17%"}}, "failed": {"Tauc gap, between like materials": "an error in a change of 29%, against a bar of 9% and 24% for predicting no change"}}, "remarks": ["Tauc's line is fitted to the cells' mean r²SCAN spectrum of independent electrons, raised by that much, where α is 100,000 to 400,000 cm⁻¹."], "density_g_per_cm3": {"mean": 5.869, "standard_error": 0.02, "cells": 6}, "youngs_modulus_gpa": {"mean": 20.978, "standard_error": 0.649, "cells": 6}, "refractive_index": {"mean": 5.004, "standard_error": 0.117, "cells": 4}, "tauc_gap_ev": {"mean": 0.621, "standard_error": 0.039, "cells": 4}, "mean_coordination": {"mean": 2.523, "standard_error": 0.048, "cells": 6}, "mean_bond_length_angstrom": {"mean": 2.895, "standard_error": 0.008, "cells": 6}, "formation_energy_ev_per_atom": {"mean": 0.027, "standard_error": 0.003, "cells": 6}, "reuss_lower_bound_on_youngs_modulus_gpa": 19.042, "neighbours": {"Sb": {"Sb": {"number": 0.034, "median_distance_angstrom": 2.956}, "Te": {"number": 3.23, "median_distance_angstrom": 2.905}}, "Te": {"Sb": {"number": 1.319, "median_distance_angstrom": 2.905}, "Te": {"number": 0.901, "median_distance_angstrom": 2.864}}}, "spectrum": {"note": "Near and below the gap it includes the defect states that so fast a quench leaves.", "photon_energy_ev": [0.1, 0.6, 1.1, 1.6, 2.1, 2.6, 3.1, 3.6], "epsilon_2": [0.0, 8.643, 9.839, 18.293, 23.537, 23.803, 19.221, 14.605]}, "notes_on_the_results": {"remarks": ["4 of the 6 melts showed Bragg peaks at first, and ended amorphous only when cooled again, faster.", "Cell 1 gave no response to a field. The electrons didn't reach self-consistency.", "Cell 2 gave no response to a field. Its gap in r²SCAN is under 0.25 eV, which is too narrow for a finite field.", "Cell 3 gave no response to a field. Its gap in r²SCAN is under 0.25 eV, which is too narrow for a finite field.", "Cell 4 gave no response to a field. Its gap in r²SCAN is under 0.25 eV, which is too narrow for a finite field.", "HSE06's highest filled and lowest empty levels at Γ, which may be a defect's, lie 0.85, 0.40, 0.29, 0.33 eV apart in the cells. It puts the six levels on each side of the gap 0.25 eV further apart, on average, than r²SCAN does.", "The cells' own indices are 5.148, 4.659, 5.047, 5.191, and those cells' mean density is 5.855 g/cm³.", "These cells' mean spectrum absorbs at the index's wavelength (α is about 60,000 cm⁻¹), so that figure is the real part."]}, "run_times": ["melt and quench on a learned NEP in LAMMPS, and an anneal on PET-MAD-S 1.6, 6 runs (97 to 103 atoms): 599 to 1,339 s each on 4 vCPUs (AMD EPYC, Intel Xeon).", "r²SCAN+rVV10 relaxation in VASP, 6 runs (97 to 103 atoms): 1,219 to 2,333 s each on 16 vCPUs (AMD EPYC, Intel Xeon).", "a step, with no result, 4 runs: 64 to 6,261 s each on 16 vCPUs (AMD EPYC, Intel Xeon).", "r²SCAN+rVV10 elastic constants in VASP, 6 runs (97 to 103 atoms): 1,023 to 2,015 s each on 16 vCPUs (AMD EPYC, Intel Xeon).", "HSE06 levels in VASP, 4 runs (97 to 103 atoms): 208 to 339 s each on 16 vCPUs (AMD EPYC, Intel Xeon).", "r²SCAN optical spectrum in VASP, 4 runs (97 to 103 atoms): 397 to 529 s each on 16 vCPUs (AMD EPYC, Intel Xeon)."]}